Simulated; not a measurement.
{"formula": "Bi2Se3", "space_group": "R-3m", "property": "the elastic constants, and the bulk, shear and Young's moduli", "method": {"name": "small strains, starting from the crystal as relaxed in r²SCAN", "program": "our DFT code", "run_in": "r²SCAN", "as_run": ["Our DFT code strained the relaxed crystal, in r²SCAN."], "by_quantity": ["bulk modulus: r²SCAN, Hill's mean"], "in_general": "The cell is strained slightly along each independent direction, its atoms are relaxed, and the elastic constants are read from the stresses, in the ground state's own method and magnetic order. The moduli are Hill's means for a dense polycrystal at 0 K. They say how a perfect crystal gives at first, and nothing of when it yields or breaks. Our DFT code, VASP or ABINIT gives the forces and stresses, and our own scripts fit the constants to them. Outside our DFT code they also relax the atoms, and they correct VASP's stress for its cutoff."}, "notes": ["Our DFT code strained the relaxed crystal, in r²SCAN."], "caution": "Some of these results are doubtful; see the notes after them.", "values": {"bulk_modulus_in_GPa": 22, "shear_modulus_in_GPa": 15, "Young's_modulus_in_GPa": 36}, "structure": {"cell": {"a": 4.164, "c": 30.283}, "sites": [["Bi", "6c", 0, 0, 0.3975], ["Se", "3a", 0, 0, 0], ["Se", "6c", 0, 0, 0.2181]], "relaxed_in": "r²SCAN", "starting_structure": "a measured one from the Crystallography Open Database"}, "notes_on_the_results": {"notes": ["Elastic constants in GPa (atoms relaxed under strains of about 1%, x along a and y in the plane of a and b): C₁₁ = 76.4, C₁₂ = 20.9, C₁₃ = 9.9, C₃₃ = 18.4, C₄₄ = 8.6, C₁₄ = −4.5.", "A polycrystal, by Hill's mean: bulk modulus 22.5 GPa, shear modulus 14.5 GPa, Young's modulus 35.9 GPa, Poisson's ratio 0.23. The crystal is so anisotropic that the mean is only a rough guide, since Reuss's and Voigt's bounds put the bulk modulus between 16.9 and 28.1 GPa and the shear modulus between 11.4 and 17.7 GPa."]}, "run_times": {"this_calculation": ["Our DFT code, r²SCAN relaxation in a fixed cell for the elastic constants, 4 runs (5 atoms, 432 k-points): from 21 s to 62 s (both of those: 4 steps) on 16 vCPUs (Intel Xeon), summing to 3.1 min.", "Our DFT code, r²SCAN relaxation in a fixed cell for the elastic constants (5 atoms, 432 k-points, 3 steps): 25 s on 4 vCPUs (Intel Xeon).", "Our DFT code, r²SCAN single point for the elastic constants (5 atoms, 432 k-points): 8 s on 4 vCPUs (Intel Xeon).", "Together these used 51 vCPU-minutes."]}}